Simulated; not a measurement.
{"formula": "Rb3TaPo3Se", "space_group": "R3m", "property": "refractive index and optical absorption", "method": {"name": "r²SCAN+rVV10 by independent particles, moved to HSE06's gap, without excitons, local fields, phonons or spin–orbit coupling", "program": "dft", "known_error": "In our tests on 54 crystals with direct gaps over 1.2 eV, it missed the refractive index measured below the gap by 3% on average, while Abbe numbers were about a quarter too high, and absorption near the edge was often only half the measured."}, "notes": ["If p, d or f levels of Po form a band edge, spin–orbit coupling mixes them, which can brighten a weak or forbidden transition, though not one that parity forbids, and can shrink the spread between polarisations.", "The onsets share the error of HSE06's gap. We have no test against measurement on compounds of Po or At, and in our tests on 56 of Tl, Pb or Bi, HSE06 without spin–orbit coupling missed the measured gap by 0.5 eV on average, and was usually too wide.", "Coordinates of k are in the reciprocal axes of the conventional cell.", "The remaining notes are on the crystal's structure and ground state.", "One compound that might be among its lowest competing phases, Ta₂₁Po₁₃ (structure by analogy, space group P6mm, with 136 atoms in its primitive cell), went uncalculated, so the energy above the hull may be too low.", "Nearly all the compounds of Po from which the hull is built are copies of like elements' compounds, so a missing competing phase is likelier than usual.", "Without spin–orbit coupling, the gap in r²SCAN+rVV10 of a compound of Pb, Bi or Po can be far wider than the real one, as it is in PbTe and Bi₂Te₃.", "With spin–orbit coupling a gap in r²SCAN+rVV10 is usually too narrow, so it needn't be nearer the real one than the gap without."], "caution": "Some of these results are doubtful; see the notes after them.", "structure": {"cell": {"a": 12.504, "c": 7.454}, "sites": [["Rb", "9b", 0.1523, 0.8477, 0], ["Ta", "3a", 0, 0, 0.6257], ["Po", "9b", 0.1196, 0.8804, 0.5114], ["Se", "3a", 0, 0, 0.9426]], "relaxed_in": "r²SCAN+rVV10", "starting_structure": "a guess, made by putting other elements into another crystal's structure, with its cell estimated from like compounds, by learned potentials and a fit to DFT's volumes"}, "values": {"refractive_index_at_long_wavelengths": 2.37, "electronic_permittivity": 5.61, "refractive_index_at_589_nm": 2.86, "refractive_index_at_589_nm_by_polarisation": {"across c": 3.0, "along c": 2.57}, "birefringence_at_long_wavelengths": 0.153, "birefringence_at_589_nm": 0.426, "abbe_number": null, "onset_of_direct_absorption_at_1_per_μm_eV": 1.83, "onset_above_band_gap_eV": 0.03, "onset_of_direct_absorption_at_10_per_μm_eV": 2.29, "direct_absorption_at_589_nm_per_μm": 3.8, "efficiency_of_an_ideal_solar_cell_0.5_μm_thick_by_direct_absorption_percent": 25.6}, "ground_state": {"method": "r²SCAN+rVV10", "program": "dft", "energy_above_hull_meV_per_atom": 25, "magnetic_order": "none"}, "notes_on_the_results": {"notes": ["Every transition is moved up by 0.38 eV, which makes the least direct gap 1.80 eV, as in HSE06. That is also its band gap.", "The transition across r²SCAN+rVV10's least direct gap, at the zone-boundary point k = (0, 1, 0.5), is weak: its Kane energy 2|p|²/m is 0.91 eV, as a mean over polarisations (1.4 across c and 0.00 along c). That is summed over the 2 transitions within about 0.03 eV of the lowest. The first transition at that point whose mean Kane energy is 1 eV or more lies 0.39 eV higher.", "Some polarisation reaches 1 per μm at 1.82 eV, and at 2.20 eV all of them do, a spread of 0.38 eV. By axis, it is first reached at 1.82 eV across c and 2.20 eV along c.", "Up to 9 eV, the mean ε₂, smoothed by 0.1 eV, has peaks of 4.7 at 3.0 eV, 6.6 at 3.6 eV, 5.2 at 4.2 eV and 8.0 at 6.4 eV.", "Light of 589 nm lies above the direct gap, so the index there is the real part of a complex one, which we haven't tested and which can change fast with the wavelength. The mean index doesn't rise from 656 nm to 486, where it is 2.77 and 2.73, so it has no Abbe number.", "Sunlight (AM1.5G) offers 19.6 mA/cm² above the band gap of 1.80 eV, of which a film 500 nm thick on a mirror, with no reflection at its front, absorbs 18.5. With only the radiative loss of a perfect absorber with that gap, a film's efficiency would be 25.6%.", "Spin–orbit coupling, which is left out, narrows the least direct gap by 0.41 eV, and may move the onsets by as much. The absorption at 589 nm could then be much stronger. A solar cell's efficiency could be far from this one."]}, "run_times": {"this_property": ["HSE06 single point with band energies (8 atoms, 54 k-points, bands at 2 k-points): 57 s on 16 vCPUs (AMD EPYC).", "r²SCAN+rVV10 single point with independent-particle optics, 2 runs (8 atoms, 4×4×4 k-mesh): 69 s (1 k-point for the optics, 20 empty bands) and 19 min (61 empty bands, k·p interpolation between the k-points) on 4 vCPUs (Intel Xeon).", "Together these used 94 vCPU-minutes."]}}